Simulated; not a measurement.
{"title": "HCl breaking the Si–Si dimer bond of (*Ge)(*Si)(*SiH)SiH, on Si(100)-(2×1), with one H on each dimer atom", "sort": "cleavage of a dimer bond", "process": "chemical etching, by neutral molecules or atoms in a vacuum, with no ions, light or solvent", "equation": "(*Ge)(*Si)(*SiH)SiH + HCl(g) → (*Ge)(*Si)SiHCl + *SiH₂", "notation": "A star marks an atom that is bound to the rest of the solid, a dot a dangling bond, and (g) one molecule or atom in the gas.", "surface": "Si(100)-(2×1), with one H on each dimer atom. Ge took the place of one of the Si atoms that bind the reacting atom to the solid.", "molecules": ["HCl, hydrogen chloride"], "series": [{"series": "A molecule breaks one of a surface atom's bonds (the proton's relay: none; the surface: Si(100)-(2×1), with one H on each dimer atom; the site: 1; the bond: to *SiH (a dimer bond); the atom's end groups: H; the atom's bonds to the solid: 3; the atom's replaced neighbours: 1 Ge)", "what_changes": "the etchant", "here": "HCl"}, {"series": "A molecule breaks one of a surface atom's bonds (the etchant: HCl; the proton's relay: none; the surface: Si(100)-(2×1), with one H on each dimer atom; the site: 1; the atom's end groups: H; the atom's bonds to the solid: 3; the atom's replaced neighbours: 1 Ge; the kind of bond: one to the solid)", "what_changes": "the bond", "here": "to *SiH (a dimer bond)"}, {"series": "A molecule breaks one of a surface atom's bonds (the etchant: HCl; the proton's relay: none; the surface: Si(100)-(2×1), with one H on each dimer atom; the site: 1; the atom's end groups: H; the atom's bonds to the solid: 3; the kind of bond: one to the solid)", "what_changes": "the atom's replaced neighbours, and where an atom has unlike bonds the one that breaks", "here": "1 Ge, bond to *SiH (a dimer bond)"}], "method": {"slab": "The slab was cut from the bulk crystal, with 7 atomic layers and an H-capped back. The lowest 2 layers and their H are held. For this record DFT relaxed all but the 32 held atoms of the slab's 80 (GeSi₅₅H₂₄), in a periodic cell of 10.87 by 10.87 Å at 90° (1.18 nm²) that is 25 Å high.", "dft": "Plane-wave PAW DFT, with a cutoff of 510 eV (around which the plane waves fade out), a 2×2 mesh of k-points shifted from Γ by 0.5 and 0.5 of a step, Gaussian smearing of 0.01 eV and a dipole correction. Each gas is one molecule in a box, at the same cutoff. Structures were converged on r²SCAN+rVV10's own forces, to 0.03 eV/Å unless a doubt says otherwise, by our optimiser, in which a learned potential only chooses the next point. Each energy is then a single point with a search for lower electronic states, magnetic ones included. The values in HSE06-D3(BJ), rev-vdW-DF2, RPBE and ωB97M-V are such single points on r²SCAN+rVV10's structures, and not those methods' own minima or saddles. RPBE has no dispersion term, so can put a state that dispersion binds, as it does a large adsorbed molecule, far too high.", "search": "Paths were searched with the potential PET-MAD (PET-MAD-S 1.6, learned from r²SCAN without spin), with D3(BJ) added. From 1 choice of reacting atoms it relaxed 309 poses with the bonds half made, tried to climb from 27 of them to saddles, and drove the bonds from 30 other starts, and found 45 paths, repeats included. 2 of the lowest paths were then tried in DFT. A path, or another reaction altogether, may exist. Beside those counts, a second search from 38 new starts, with another learned potential, offered DFT one further path.", "zero_point_terms": "They are harmonic, from the vibrations of 10 atoms at and around the reacting bonds, with all the others held.", "warnings": "The optimiser's points go through the program's interface for dynamics, which can warn of a trajectory's energy whenever the search jumps to an unrelated structure. A real change of electronic state at a given structure shows against its single point, and is then listed as a doubt."}, "known_errors": ["Where 17 saddles from the same search were set against experiments, mostly for small molecules on silicon and metals, r²SCAN+rVV10's energy from the gas was off by 0.38 eV on average (70% of their mean size), and too low in 16. Against seven measured activation energies of eliminations from silanes, halodisilanes and germanes in the gas, r²SCAN+rVV10 with zero-point terms was off by 0.18 eV on average (8%), and missed our mark on the changes between like reactions (0.28 eV off, or about 100% of their mean size). On those molecules ωB97M-V (7%) and CCSD(T) (5%) met our marks. The highest step of one atom's removal didn't predict the measured activation energies of eight whole etches of Si and SiO₂, and missed our mark. Three of those, all by halogens or their atoms, had a stage for which no path to a stable product was found, and the other five were off by 0.8 eV on average (about 80%).", "In a random 44 steps with a whole barrier, a harder search from another seed moved that by a mean 0.04 eV (3%), and lowered no highest saddle by over 0.05 eV, but in two it found only a barrier 0.3 or 0.5 eV (5 or 48%) higher. Of eight with a partial or stray path, it lowered one by 1.05 eV (75% of those barriers' mean). Of 11 with no barrier, it gave a saddle in one. ", "Energies are electronic ones, extrapolated to no smearing, with no zero-point, thermal or entropy terms and no spin–orbit coupling. They hold for this slab and coverage, and the slab's size wasn't varied for this case."], "doubts": ["This is the flat monohydride, whereas a wafer that was last cleaned in HF is rougher and richer in H."], "reacting_bonds": {"mechanism_searched": "The reacting Si atom gains Cl, and the Si atom from which it parts gains H.", "where_the_product's_search_began": "directly", "bonds_to_form": ["Si49–Cl81", "Si52–H82"], "bonds_to_break": ["Cl81–H82", "Si49–Si52"]}, "outcome": "No path for this step was found, so the barrier is unknown. The search ended thus: “It reacted in another way first.” The product is the lowest that a separate search with the potential found, relaxed by DFT.", "values": [{"quantity": "barrier", "definition": "No path was found.", "eV": null}, {"quantity": "adsorption energy", "definition": "The energy of the adsorbed complex less that of the reactants apart. It's negative where the gas binds, before it reacts. Only places near the reacting sites were searched.", "eV": {"r²SCAN+rVV10": -0.14, "rev-vdW-DF2": -0.14, "RPBE": 0.09, "ωB97M-V": -0.15}, "zero_point_term_to_add_eV": {"r²SCAN+rVV10": 0.03}}, {"quantity": "reaction energy", "definition": "The energy of the surface after the step less that of the reactants apart. It's negative where the step releases energy.", "eV": {"r²SCAN+rVV10": -0.96, "HSE06-D3(BJ)": -0.95, "rev-vdW-DF2": -0.9, "RPBE": -0.44, "ωB97M-V": -1.04}, "agreement": "The slab's 4 methods with dispersion agree on the sign, and span 0.14 eV, or 15% of r²SCAN+rVV10's value. RPBE, without dispersion, has the same sign as r²SCAN+rVV10.", "zero_point_term_to_add_eV": {"r²SCAN+rVV10": 0.07}}], "states": {"about": "All of these are r²SCAN+rVV10's, unless a key names another method. An atom's number is its place in the cell, and a bonded neighbour is any atom within about 1.3 times the sum of the covalent radii, which at a saddle can be a mere contact. Energies count from the surface before the step, with any arriving gas far away. Stiff vibrations are the harmonic ones above 1300 cm⁻¹, of the atoms around the reacting bonds alone. Bader's charges are left out where their basins were doubtful, and on a slab with covalent bonds between like atoms, where their signs can mislead. Löwdin's are on another scale, and are too positive by the electrons that their orbitals miss, as their mean shows. A slab's gap and edges are those of the whole thin slab at its k-points, surface states and underside included, so they aren't the material's own. Those points omit Γ, so they can overstate even the slab's gap, and serve only to compare states. Where a molecule has no bound empty level, its LUMO is a state of its box. The dipole is the whole cell's, and is positive where its positive end is on top.", "in_order": [{"state": "the surface before the step", "is": "a minimum", "lengths_Å": {"Si49–Si52": 2.41}, "stiff_vibrations_per_cm": [2155, 2162], "bonded_neighbours_Å": {"Si49": "H73 1.49, Si41 2.35, Si52 2.41, Ge48 2.39", "Si52": "H76 1.49, Si44 2.35, Si43 2.36, Si49 2.41"}, "loewdin_charges_e": {"Si52": 0.15, "mean of all atoms": 0.04}, "gap_eV": {"r²SCAN+rVV10": 1.68, "HSE06-D3(BJ)": 2.11}, "band_edges_from_the_vacuum_eV": {"r²SCAN+rVV10": {"highest_filled": -5.23, "lowest_empty": -3.54}, "HSE06-D3(BJ)": {"highest_filled": -5.47, "lowest_empty": -3.36}}, "dipole_e_Å": 0.04}, {"state": "the arriving gas", "is": "a molecule of HCl", "lengths_Å": {"Cl81–H82": 1.28}, "stiff_vibrations_per_cm": [2972], "bonded_neighbours_Å": {"Cl81": "H82 1.28", "H82": "Cl81 1.28"}, "loewdin_charges_e": {"Cl81": -0.19, "H82": 0.28, "mean of all atoms": 0.05}, "homo_lumo_gap_eV": {"r²SCAN+rVV10": 7.77, "HSE06-D3(BJ)": 8.29}}, {"state": "the adsorbed complex", "is": "a minimum off the path, the lowest that was found with the gas whole, which may lie at another site", "energy_eV": -0.14, "lengths_Å": {"Cl81–H82": 1.29, "H82–H76": 1.9, "H82–Si52": 2.89}, "stiff_vibrations_per_cm": [2087, 2174, 2832], "bonded_neighbours_Å": {"Si52": "H76 1.50, Si44 2.35, Si43 2.36, Si49 2.41", "H76": "Si52 1.50", "Cl81": "H82 1.29", "H82": "Cl81 1.29"}, "loewdin_charges_e": {"Si52": 0.14, "H76": -0.07, "Cl81": -0.19, "H82": 0.26, "mean of all atoms": 0.04}, "gap_eV": {"r²SCAN+rVV10": 1.68, "HSE06-D3(BJ)": 2.11}, "dipole_e_Å": -0.09}, {"state": "the surface after the step", "is": "a minimum", "energy_eV": -0.96, "lengths_Å": {"Si49–Cl81": 2.07, "Si52–H82": 1.48, "Cl81–H82": 2.69, "Si49–Si52": 4.32}, "stiff_vibrations_per_cm": [2164, 2168, 2232], "bonded_neighbours_Å": {"Si49": "H73 1.49, Cl81 2.07, Si41 2.35, Ge48 2.38", "Si52": "H82 1.48, H76 1.49, Si43 2.35, Si44 2.35", "Cl81": "Si49 2.07", "H82": "Si52 1.48"}, "loewdin_charges_e": {"Si49": 0.51, "Si52": 0.27, "Cl81": -0.23, "H82": -0.05, "mean of all atoms": 0.04}, "gap_eV": {"r²SCAN+rVV10": 1.73, "HSE06-D3(BJ)": 2.16}, "band_edges_from_the_vacuum_eV": {"r²SCAN+rVV10": {"highest_filled": -5.41, "lowest_empty": -3.68}, "HSE06-D3(BJ)": {"highest_filled": -5.67, "lowest_empty": -3.5}}, "dipole_e_Å": -0.08}]}, "structures": {"about": "Positions in Å of the reacting groups and the atoms that hold them, with the vacuum along +z. The minima and saddles are r²SCAN+rVV10's. The slab is periodic in its plane, so two bonded atoms may be printed a cell apart.", "the surface before the step": "Si41 4.16 6.72 13.73; Si43 4.00 1.43 13.73; Si44 6.72 4.15 13.73; Ge48 1.42 4.01 13.75; Si49 3.26 4.94 14.97; Si52 4.94 3.22 14.95; H73 2.89 5.32 16.37; H76 5.33 2.83 16.34", "the surface after the step": "Si41 4.14 6.77 13.73; Si43 4.04 1.38 13.73; Si44 6.76 4.12 13.73; Ge48 1.39 4.03 13.77; Si49 2.52 5.70 15.04; Si52 5.53 2.61 15.05; H73 1.47 6.74 15.27; H76 6.51 1.64 15.62; Cl81 3.09 5.17 16.96; H82 4.85 3.29 16.18"}, "run_times": ["r²SCAN+rVV10 relaxation, with the learned potential PET-MAD choosing the steps, 7 runs (80 to 82 atoms): 32 to 107 s each on 16 vCPUs (AMD EPYC, Intel Xeon).", "r²SCAN+rVV10 single point, with a search for lower electronic states, 7 runs (80 to 82 atoms): 45 to 110 s each on 16 vCPUs (AMD EPYC, Intel Xeon).", "search for the step's paths with the learned potential PET-MAD and D3(BJ), 2 runs (82 atoms): 1,701 to 3,075 s each on 16 vCPUs (AMD EPYC, Intel Xeon).", "starts for a second search with the learned potential PET-MAD and D3(BJ), 2 runs (82 atoms): 157 to 307 s each on 8 vCPUs (AMD EPYC).", "searches for saddles and their ends with a learned potential, and not DFT, 2 runs (82 atoms): 17 to 60 s each on one shared H100.", "single points on a second search's paths with the learned potential PET-MAD and D3(BJ), 2 runs (82 atoms): 40 to 51 s each on 4 vCPUs (AMD EPYC).", "r²SCAN+rVV10 relaxation of a molecule in the DFT code, with the learned potential PET-MAD choosing the steps (2 atoms): 11 s on 8 vCPUs (AMD EPYC).", "r²SCAN+rVV10 single point of a molecule in the DFT code, with a search for lower electronic states (2 atoms): 14 s on 8 vCPUs (AMD EPYC).", "r²SCAN+rVV10 search for saddles and their ends in the DFT code, with the learned potential PET-MAD choosing the steps, 2 runs (82 atoms): 1,345 to 1,849 s each on 16 vCPUs (AMD EPYC).", "search for the lowest product with the learned potential PET-MAD and D3(BJ) (82 atoms): 205 s on 16 vCPUs (AMD EPYC).", "rev-vdW-DF2 single point of a molecule in the DFT code, with a search for lower electronic states (2 atoms): 8 s on 8 vCPUs (AMD EPYC).", "RPBE single point of a molecule in the DFT code, with a search for lower electronic states (2 atoms): 5 s on 8 vCPUs (AMD EPYC).", "HSE06-D3(BJ) single point of a molecule in the DFT code, with a search for lower electronic states (2 atoms): 11 s on 8 vCPUs (AMD EPYC).", "ωB97M-V single point of a molecule in the DFT code, with a search for lower electronic states (2 atoms): 29 s on 8 vCPUs (AMD EPYC).", "rev-vdW-DF2 single point, with a search for lower electronic states, 4 runs (80 to 82 atoms): 33 to 69 s each on 16 vCPUs (AMD EPYC, Intel Xeon).", "RPBE single point, with a search for lower electronic states, 4 runs (80 to 82 atoms): 24 to 37 s each on 16 vCPUs (AMD EPYC).", "HSE06-D3(BJ) single point, with a search for lower electronic states, 4 runs (80 to 82 atoms): 12 to 19 s each on one H200.", "ωB97M-V single point, with a search for lower electronic states, 4 runs (80 to 82 atoms): 29 to 36 s each on one H200.", "r²SCAN+rVV10 force constants by finite differences in the DFT code, 4 runs (80 to 82 atoms): 400 to 512 s each on 16 vCPUs (AMD EPYC, Intel Xeon).", "r²SCAN+rVV10 force constants by finite differences in the DFT code (2 atoms): 21 s on 8 vCPUs (AMD EPYC)."]}